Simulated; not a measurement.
{"formula": "RhSnAs", "space_group": "P2_1/c", "property": "orbital make-up of the electronic states", "method": {"name": "r²SCAN, with Löwdin's projections of the states", "program": "our DFT code", "known_error": "In our tests on 61 crystals, our DFT code and VASP agreed within 0.05 eV on a centre and 1 point on a share nine times in ten, but another choice of orbitals often changes a share by 10 to 60% of itself, and typically moves a centre by 0.1 eV, or by 0.3 for an early metal's d and 0.7 for a metal's p."}, "notes": ["Our DFT code projects the states on free atoms' orbitals, made orthogonal by Löwdin's method, and our own script averages over energy, so counts and shares are approximate.", "A shell's centre is the mean energy of the middle 80% of its filled states, over all its element's atoms, and its marks are the means around their 10% and 90% points. Its count includes its share of the bonds, so a formally empty shell has one too.", "Energies are from the Fermi level, and states are counted down to −12 eV, or −17 for Sn 5s, Sn 5p, As 4s and As 4p. A shell may have gaps between its marks, so its centre is a mean and needn't be a level. Weight in a distant band can pull a mark far out, and the centre too.", "Densities of states are of both spins, and are converged to about 5%, except beside narrow peaks and in dips. Those at the Fermi level are averaged over about 0.1 eV, so beside a steep edge they take in its tail.", "The rest of the states lies in shells that aren't named, such as most elements' outer s, or in no orbital, as between the atoms. Most metals' empty p shells aren't projected on, so their neighbours' counts and shares take in part of that weight.", "These states are calculated without spin–orbit coupling, which would split Sn 5p."], "structure": {"cell": {"a": 6.427, "b": 6.282, "c": 6.493, "beta": 113.56}, "sites": [["Rh", "4e", 0.2047, 0.017, 0.1974], ["Sn", "4e", 0.3555, 0.6343, 0.1228], ["As", "4e", 0.153, 0.131, 0.8268]], "relaxed_in": "r²SCAN", "starting_structure": "a calculated one from the Alexandria database"}, "values": {"filled_shells": {"Rh 4d": {"electrons_per_atom": 8.4, "centre_eV": -2.75, "lower_mark_eV": -5.0, "upper_mark_eV": -1.1}, "Sn 5s": {"electrons_per_atom": 1.5, "centre_eV": -6.81, "lower_mark_eV": -9.1, "upper_mark_eV": -2.5}, "Sn 5p": {"electrons_per_atom": 2.3, "centre_eV": -2.88, "lower_mark_eV": null, "upper_mark_eV": -0.5}, "As 4s": {"electrons_per_atom": 1.7, "centre_eV": -11.08, "lower_mark_eV": -12.2, "upper_mark_eV": -5.1}, "As 4p": {"electrons_per_atom": 3.3, "centre_eV": -3.38, "lower_mark_eV": -6.1, "upper_mark_eV": -0.7}}, "states_at_the_fermi_level_per_eV_per_atom": 0.42, "mean_states_per_eV_per_atom_in_ranges_from_the_fermi_level": {"−1.5 to 0 eV": 0.71, "−0.3 to 0 eV": 0.54, "0 to 0.3 eV": 0.43, "0 to 1.5 eV": 0.28}, "shares_at_the_fermi_level_percent": {"As 4p": 34, "Sn 5p": 31, "Rh 4d": 25, "Sn 5s": 2, "As 4s": 2, "the rest": 5}, "states_at_the_fermi_level_per_eV_per_atom_of_its_element": {"Rh 4d": 0.31, "Sn 5s": 0.031, "Sn 5p": 0.39, "As 4s": 0.03, "As 4p": 0.43}}, "ground_state": {"method": "r²SCAN", "program": "our DFT code", "energy_above_hull_meV_per_atom": 74, "magnetic_order": "none"}, "notes_on_the_results": {"notes": ["Part of Sn 5p lies far down, among the s bands, which pull its lower mark down to −8.1 eV, so that isn't given as a value.", "Within 1.5 eV of the Fermi level the density of states, per eV and atom and averaged over about 0.1 eV, is highest (1.00) at −1.40 eV. Within 1.5 eV of the Fermi level it is lowest (0.035) at +1.00 eV."]}, "run_times": {"this_property": ["Our DFT code, r²SCAN single point with density of states (12 atoms, 6×6×6 k-mesh, 11×11×11 k-mesh for the density of states): 1.9 min on 16 vCPUs (Intel Xeon)."]}}